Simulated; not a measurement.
{"formula": "Tl2Cu2SnS4", "space_group": "Ibam", "property": "relaxed structure and ground state", "method": {"name": "LAK", "program": "VASP 6.6.1", "in_general": "The crystal is relaxed with density functional theory in VASP, a plane-wave PAW code, using LAK, a meta-GGA functional, with spin. DFT starts from a learned potential's guess (PET-MAD or PET-OMat) where that lies near the starting structure, and from the starting structure too where the guess goes far. A few collinear magnetic orders are tried wherever a moment survives, and the relaxation keeps the starting symmetry unless such an order lowers it. All this is at 0 K, for perfectly ordered crystals, without zero-point energy, spin–orbit coupling, a Hubbard U or long-range dispersion forces. VASP gives the energies, forces and stresses, and our own optimiser moves the atoms and the cell, with the stress corrected for the finite cutoff.", "caveats": ["Spin–orbit coupling, which is left out, may narrow or close this gap. In our tests on 202 insulators with thallium, pooled over methods from PBE and r²SCAN to hybrids and G₀W₀, it took 0.15 eV off the gap in the median, and up to 1.0."]}, "structure": {"cell": {"a": 5.445, "b": 11.743, "c": 13.964}, "sites": [["Tl", "8j", 0.2312, 0.3797, 0], ["Cu", "8g", 0, 0.2807, 0.25], ["Sn", "4a", 0, 0, 0.25], ["S", "16k", 0.2268, 0.1297, 0.1477]], "relaxed_in": "LAK", "starting_structure": "a measured one from the Crystallography Open Database", "before_relaxation": {"space_group": "Ibam", "cell": {"a": 5.379, "b": 11.268, "c": 13.413}, "sites": [["Tl", "8j", 0.2345, 0.3784, 0], ["Cu", "8g", 0, 0.2809, 0.25], ["Sn", "4a", 0, 0, 0.25], ["S", "16k", 0.2309, 0.1283, 0.1415]]}}, "values": {"volume_Å3_per_atom": 24.8, "density_g_per_cm3": 5.82, "formation_energy_eV_per_atom": -0.485, "band_gap_eV": 0.74, "least_direct_gap_eV": 0.91, "magnetic_order": "none"}, "measured": ["Measured at 175 K: a = 5.379 Å, b = 11.268 Å and c = 13.413 Å (McGuire et al., Chemistry of Materials, 2005; COD 4000522). The relaxed volume is 9.8% larger. In the measured cell, the relaxed fractional coordinates put every atom within 0.09 Å of its measured place."], "notes_on_the_results": {"notes": ["Relaxed Tl₂Cu₂SnS₄: space group Ibam, 18 atoms in the primitive cell, 24.80 Å³ per atom, 5.82 g/cm³", "Neighbours: Tl has 8 S at 3.40 to 3.60 Å and 1 Tl at 3.78 Å [TlS₈ cube]. Cu has 4 S (2 at 2.31 and 2 at 2.59 Å) and 2 Cu at 2.82 Å [CuS₄ tetrahedron, uneven bonds, angles 94 to 126°]. Sn has 4 S at 2.43 Å [SnS₄ tetrahedron, angles 102 to 119°]. S has 2 Cu at 2.31 and 2.59 Å, 1 Sn at 2.43 Å and 4 Tl at 3.40 to 3.60 Å. The shortest Cu–Sn distance is 3.30 Å and Tl–Cu 3.89 Å.", "Formation energy: −0.485 eV per atom, from hcp Tl (space group P6_3/mmc), fcc Cu (space group Fm-3m), grey Sn (space group Fd-3m) and orthorhombic S₈ (space group Fddd).", "Magnetism: no moments survive from a start with parallel spins.", "Band gap (LAK): 0.74 eV, indirect, from a point near k = (0.35, 0, 0) to Γ. The least direct gap is 0.91 eV, at Γ. Spin–orbit coupling, which is left out, may narrow or close this gap. In our tests on 202 insulators with thallium, pooled over methods from PBE and r²SCAN to hybrids and G₀W₀, it took 0.15 eV off the gap in the median, and up to 1.0. Here k is in the reciprocal axes of the conventional cell."]}, "run_times": {"this_calculation": ["VASP, LAK single point (18 atoms, 12 k-points, spin-polarised, light settings): 9.2 min on 4 vCPUs (AMD EPYC).", "VASP, LAK single point (18 atoms, 96 k-points): 9.4 min on 16 vCPUs (Intel Xeon).", "The learned potential PET-OMat, finite-difference Hessian to precondition DFT's relaxation, 2 runs (18 atoms): 10 to 13 s each on 4 vCPUs.", "VASP, LAK relaxation, 2 runs (18 atoms, 8 steps): 16 min (24 k-points) and 25 min (72 k-points) on 16 vCPUs (AMD EPYC).", "VASP, LAK single point with band energies (18 atoms, 72 k-points, bands at 83 k-points): 19 min on 16 vCPUs (AMD EPYC).", "Together these used 19 vCPU-hours."]}}